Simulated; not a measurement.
{"series": "Core levels after adsorption of compounds of Hf on Ir(111), with a quarter layer of O in fcc hollows (2×2)", "what_changes": "the ligands", "about": "These values are gathered from the members' own records, and the series may have further members that aren't given here. A pair of members is compared in the methods that have both. The methods disagree on it if two put it in opposite orders, each by more than any stated margin, and it's otherwise too close to tell if one is within that margin. Signs are counted likewise. A percentage is null where the mean size is within the margin. Agreement between methods doesn't show that they're right.", "quantities": [{"quantity": "Hf 4f7/2 binding energy from the Fermi level, in eV", "methods_and_checks": ["Plane-wave PAW DFT in VASP 6.6.1, as the difference of total energies with and without a core hole, corrected on a surface for the hole's periodic images. Each functional takes the same structure, which r²SCAN+rVV10 in our DFT code relaxed, mostly from a learned potential's proposal. Each element's binding energies are tied to one measured line, so the functionals' agreement on their size shows little, and it's their changes between members that test them. The runs have a frozen core, and on our test molecules r²SCAN's 2p shifts of Al, Si, P and S were on average 6 to 7% larger than all-electron PySCF's, by up to 0.6 eV, and some metals' were off by as large a share or more. A small shift whose initial- and final-state parts nearly cancel can be off by a larger one. A member with unlike atoms of an element gives the sort that its note names. Unless the quantity names an element, that atom can be of another element from one member to the next, as the one that binds comes first. Outside metals each face has its own zero, its vacuum level, so a change of binding energy between faces includes that of their potentials, and spectra wouldn't show it as it stands. Members can differ in their site and coverage, and their own records have the known errors."], "members": [{"member": "HfCl4", "note": "4f7/2 of Hf in HfCl4, bonded to 4 Cl, and to O of the surface; its sort is unchecked against measurements", "r²SCAN": 16.19, "RPBE": 16.01, "PBEsol": 15.88}, {"member": "HfI4", "note": "4f7/2 of Hf in HfI4, bonded to 4 I, and to O and 2 Ir of the surface; its own record has a doubt; its sort is unchecked against measurements", "r²SCAN": 15.12, "RPBE": 14.99, "PBEsol": 14.93}, {"member": "Hf(NMe2)4", "note": "4f7/2 of Hf in Hf(NMe2)4, bonded to 4 N, and to O and Ir of the surface; its sort is unchecked against measurements", "r²SCAN": 15.22, "RPBE": 15.15, "PBEsol": 14.99}, {"member": "HfCp(NMe2)3", "note": "4f7/2 of Hf in HfCp(NMe2)3, bonded to 3 N and 5 C, and to O of the surface; its sort is unchecked against measurements", "r²SCAN": 15.53, "RPBE": 15.41}], "agreement": {"margin": 0.1, "all methods": {"on_each_member's_sign": {"agree": 4, "disagree": 0}, "on_each_pair's_order": {"agree": 5, "disagree": 0, "too_close_to_tell": 1}}, "RPBE against r²SCAN": {"on_each_member's_sign": {"agree": 4, "disagree": 0}, "on_each_pair's_order": {"agree": 5, "disagree": 0, "too_close_to_tell": 1}, "mean_difference": -0.125, "mean_absolute_difference_as_percent_of_the_mean_size": 0.8, "mean_absolute_difference_in_changes_between_members_as_percent_of_their_mean_size": 9.7}, "PBEsol against r²SCAN": {"on_each_member's_sign": {"agree": 3, "disagree": 0}, "on_each_pair's_order": {"agree": 2, "disagree": 0, "too_close_to_tell": 1}, "mean_difference": -0.243, "mean_absolute_difference_as_percent_of_the_mean_size": 1.6, "mean_absolute_difference_in_changes_between_members_as_percent_of_their_mean_size": 11.2}}}, {"quantity": "shift of the named atom's line from the free molecule's, in eV", "methods_and_checks": ["Plane-wave PAW DFT in VASP 6.6.1, as the difference of total energies with and without a core hole, corrected on a surface for the hole's periodic images. Each functional takes the same structure, which r²SCAN+rVV10 in our DFT code relaxed, mostly from a learned potential's proposal. Each element's binding energies are tied to one measured line, so the functionals' agreement on their size shows little, and it's their changes between members that test them. The runs have a frozen core, and on our test molecules r²SCAN's 2p shifts of Al, Si, P and S were on average 6 to 7% larger than all-electron PySCF's, by up to 0.6 eV, and some metals' were off by as large a share or more. A small shift whose initial- and final-state parts nearly cancel can be off by a larger one. A member with unlike atoms of an element gives the sort that its note names. Unless the quantity names an element, that atom can be of another element from one member to the next, as the one that binds comes first. Outside metals each face has its own zero, its vacuum level, so a change of binding energy between faces includes that of their potentials, and spectra wouldn't show it as it stands. Members can differ in their site and coverage, and their own records have the known errors."], "members": [{"member": "HfCl4", "note": "4f7/2 of Hf in HfCl4, bonded to 4 Cl, and to O of the surface; counted from free HfCl4's Hf bonded to 4 Cl; its sort is unchecked against measurements", "r²SCAN": -2.37, "RPBE": -2.43, "PBEsol": -2.28}, {"member": "HfI4", "note": "4f7/2 of Hf in HfI4, bonded to 4 I, and to O and 2 Ir of the surface; counted from free HfI4's Hf bonded to 4 I; its own record has a doubt; its sort is unchecked against measurements", "r²SCAN": -2.46, "RPBE": -2.46, "PBEsol": -2.29}, {"member": "Hf(NMe2)4", "note": "4f7/2 of Hf in Hf(NMe2)4, bonded to 4 N, and to O and Ir of the surface; counted from free Hf(NMe2)4's Hf bonded to 4 N; its sort is unchecked against measurements", "r²SCAN": 0.74, "RPBE": 0.61, "PBEsol": 0.81}, {"member": "HfCp(NMe2)3", "note": "4f7/2 of Hf in HfCp(NMe2)3, bonded to 3 N and 5 C, and to O of the surface; counted from free HfCp(NMe2)3's Hf bonded to 3 N and 5 C; its sort is unchecked against measurements", "r²SCAN": 0.8, "RPBE": 0.64}], "agreement": {"margin": 0.1, "all methods": {"on_each_member's_sign": {"agree": 4, "disagree": 0}, "on_each_pair's_order": {"agree": 4, "disagree": 0, "too_close_to_tell": 2}}, "RPBE against r²SCAN": {"on_each_member's_sign": {"agree": 4, "disagree": 0}, "on_each_pair's_order": {"agree": 4, "disagree": 0, "too_close_to_tell": 2}, "mean_difference": -0.0875, "mean_absolute_difference_as_percent_of_the_mean_size": 5.5, "mean_absolute_difference_in_changes_between_members_as_percent_of_their_mean_size": 4.3}, "PBEsol against r²SCAN": {"on_each_member's_sign": {"agree": 3, "disagree": 0}, "on_each_pair's_order": {"agree": 2, "disagree": 0, "too_close_to_tell": 1}, "mean_difference": 0.11, "mean_absolute_difference_as_percent_of_the_mean_size": 5.9, "mean_absolute_difference_in_changes_between_members_as_percent_of_their_mean_size": 3.1}}}, {"quantity": "shift from the substrate's own line, of a surface atom that the species has changed, in eV", "methods_and_checks": ["Plane-wave PAW DFT in VASP 6.6.1, as the difference of total energies with and without a core hole, corrected on a surface for the hole's periodic images. Each functional takes the same structure, which r²SCAN+rVV10 in our DFT code relaxed, mostly from a learned potential's proposal. Each element's binding energies are tied to one measured line, so the functionals' agreement on their size shows little, and it's their changes between members that test them. The runs have a frozen core, and on our test molecules r²SCAN's 2p shifts of Al, Si, P and S were on average 6 to 7% larger than all-electron PySCF's, by up to 0.6 eV, and some metals' were off by as large a share or more. A small shift whose initial- and final-state parts nearly cancel can be off by a larger one. A member with unlike atoms of an element gives the sort that its note names. Unless the quantity names an element, that atom can be of another element from one member to the next, as the one that binds comes first. Outside metals each face has its own zero, its vacuum level, so a change of binding energy between faces includes that of their potentials, and spectra wouldn't show it as it stands. Members can differ in their site and coverage, and their own records have the known errors."], "members": [{"member": "HfCl4", "note": "4f7/2 of surface Ir bonded to 9 Ir, and to Cl of the species; its sort is unchecked against measurements", "r²SCAN": -0.35, "RPBE": -0.34, "PBEsol": -0.33}, {"member": "HfI4", "note": "4f7/2 of surface Ir bonded to 9 Ir, and to I of the species; its own record has a doubt; its sort is unchecked against measurements", "r²SCAN": -0.45, "RPBE": -0.44, "PBEsol": -0.43}, {"member": "Hf(NMe2)4", "note": "4f7/2 of surface Ir bonded to 9 Ir, and to N of the species; its sort is unchecked against measurements", "r²SCAN": -0.35, "RPBE": -0.35, "PBEsol": -0.33}, {"member": "HfCp(NMe2)3", "note": "4f7/2 of surface Ir bonded to H and 9 Ir; its sort is unchecked against measurements", "r²SCAN": -0.44, "RPBE": -0.44}], "agreement": {"margin": 0.1, "all methods": {"on_each_member's_sign": {"agree": 4, "disagree": 0}, "on_each_pair's_order": {"agree": 0, "disagree": 0, "too_close_to_tell": 6}}, "RPBE against r²SCAN": {"on_each_member's_sign": {"agree": 4, "disagree": 0}, "on_each_pair's_order": {"agree": 0, "disagree": 0, "too_close_to_tell": 6}, "mean_difference": 0.005, "mean_absolute_difference_as_percent_of_the_mean_size": 1.3, "mean_absolute_difference_in_changes_between_members_as_percent_of_their_mean_size": null}, "PBEsol against r²SCAN": {"on_each_member's_sign": {"agree": 3, "disagree": 0}, "on_each_pair's_order": {"agree": 0, "disagree": 0, "too_close_to_tell": 3}, "mean_difference": 0.02, "mean_absolute_difference_as_percent_of_the_mean_size": 5.2, "mean_absolute_difference_in_changes_between_members_as_percent_of_their_mean_size": null}}}, {"quantity": "N 1s binding energy from the Fermi level, in eV", "methods_and_checks": ["Plane-wave PAW DFT in VASP 6.6.1, as the difference of total energies with and without a core hole, corrected on a surface for the hole's periodic images. Each functional takes the same structure, which r²SCAN+rVV10 in our DFT code relaxed, mostly from a learned potential's proposal. Each element's binding energies are tied to one measured line, so the functionals' agreement on their size shows little, and it's their changes between members that test them. The runs have a frozen core, and on our test molecules r²SCAN's 2p shifts of Al, Si, P and S were on average 6 to 7% larger than all-electron PySCF's, by up to 0.6 eV, and some metals' were off by as large a share or more. A small shift whose initial- and final-state parts nearly cancel can be off by a larger one. A member with unlike atoms of an element gives the sort that its note names. Unless the quantity names an element, that atom can be of another element from one member to the next, as the one that binds comes first. Outside metals each face has its own zero, its vacuum level, so a change of binding energy between faces includes that of their potentials, and spectra wouldn't show it as it stands. Members can differ in their site and coverage, and their own records have the known errors."], "members": [{"member": "Hf(NMe2)4", "note": "1s of N in Hf(NMe2)4, bonded to 2 C and Hf, and to Ir of the surface; its sort is unchecked against measurements", "r²SCAN": 397.75, "RPBE": 397.87, "PBEsol": 398.04}, {"member": "HfCp(NMe2)3", "note": "1s of N in HfCp(NMe2)3, bonded to 2 C and Hf; the mean of 1 at 397.27 and 2 at 397.40 in r²SCAN; its own record has a doubt; its sort is unchecked against measurements. With a hole in every cell the work function is under 2 eV, so the species probably draws too many electrons.", "r²SCAN": 397.36, "RPBE": 397.42}], "agreement": {"margin": 0.1, "all methods": {"on_each_member's_sign": {"agree": 2, "disagree": 0}, "on_each_pair's_order": {"agree": 1, "disagree": 0}}, "RPBE against r²SCAN": {"on_each_member's_sign": {"agree": 2, "disagree": 0}, "on_each_pair's_order": {"agree": 1, "disagree": 0}, "mean_difference": 0.09, "mean_absolute_difference_as_percent_of_the_mean_size": 0.0, "mean_absolute_difference_in_changes_between_members_as_percent_of_their_mean_size": 15.4}}}, {"quantity": "C 1s binding energy from the Fermi level, in eV", "methods_and_checks": ["Plane-wave PAW DFT in VASP 6.6.1, as the difference of total energies with and without a core hole, corrected on a surface for the hole's periodic images. Each functional takes the same structure, which r²SCAN+rVV10 in our DFT code relaxed, mostly from a learned potential's proposal. Each element's binding energies are tied to one measured line, so the functionals' agreement on their size shows little, and it's their changes between members that test them. The runs have a frozen core, and on our test molecules r²SCAN's 2p shifts of Al, Si, P and S were on average 6 to 7% larger than all-electron PySCF's, by up to 0.6 eV, and some metals' were off by as large a share or more. A small shift whose initial- and final-state parts nearly cancel can be off by a larger one. A member with unlike atoms of an element gives the sort that its note names. Unless the quantity names an element, that atom can be of another element from one member to the next, as the one that binds comes first. Outside metals each face has its own zero, its vacuum level, so a change of binding energy between faces includes that of their potentials, and spectra wouldn't show it as it stands. Members can differ in their site and coverage, and their own records have the known errors."], "members": [{"member": "Hf(NMe2)4", "note": "1s of C in Hf(NMe2)4, bonded to 3 H and N; its sort is unchecked against measurements", "r²SCAN": 284.37, "RPBE": 284.45, "PBEsol": 284.41}, {"member": "HfCp(NMe2)3", "note": "1s of C in HfCp(NMe2)3, bonded to 3 H and N; the mean of 4 at 285.37 and 2 at 284.72 in r²SCAN; its own record has a doubt; its sort is unchecked against measurements. With a hole in every cell the work function is under 2 eV, so the species probably draws too many electrons.", "r²SCAN": 285.15, "RPBE": 285.18}], "agreement": {"margin": 0.1, "all methods": {"on_each_member's_sign": {"agree": 2, "disagree": 0}, "on_each_pair's_order": {"agree": 1, "disagree": 0}}, "RPBE against r²SCAN": {"on_each_member's_sign": {"agree": 2, "disagree": 0}, "on_each_pair's_order": {"agree": 1, "disagree": 0}, "mean_difference": 0.055, "mean_absolute_difference_as_percent_of_the_mean_size": 0.0, "mean_absolute_difference_in_changes_between_members_as_percent_of_their_mean_size": 6.4}}}]}